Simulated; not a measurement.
{"material": "amorphous SiO₂/largely crystalline HfO₂ with an oxide layer of 50% Sm and 50% Te", "family": "dipole layers between amorphous silica and largely crystalline hafnia", "design": {"dopant": "Sm", "codopant": "Te", "share": 50}, "added_cations_1e14_per_cm2": {"Sm": 3.63, "Te": 3.63}, "method": "Learned potentials made this structure. NEP89 quenched the two films, and PET-MAD relaxed them, and then, with every mass set to 25 u, melted the middle of the stack at 5000 K, held it at 3200 K for 4.5 ps, cooled it to 1400 K in 9 ps and then to 100 K, and relaxed it. r²SCAN in our DFT code at 500 eV (PAW, Γ point, dipole correction) then relaxed it for up to 12 steps, towards 0.12 eV/Å. Atoms tagged 0 stayed where the potentials put them, and those tagged 2 moved as one body. The undoped stacks' and crystalline oxides' values were calculated beforehand in our DFT code, with the same PAW files. A threshold shift is the vacuum step of a blank, which is the same stack with a layer of HfO₂, less this stack's. The learned potential is poor for open 4f shells, so it melted Y in place of Sm, and only the DFT relaxation tells the two apart. There Sm is trivalent, with its 4f electrons held in the core, so their levels are left out of the gap.", "check_against_measurements": "This method missed its check: for six elements, differences between mean shifts were 0.32 V off, where 0.25 was allowed and predicting no change gives 0.44. That supports a large change's direction, and not its size. The other quantities are unchecked. No measured shift was compared for Sm. No measured shift was compared for Te.", "limits": "There is no silicon channel, gate metal or fixed charge, and the layer was put at the interface by hand. The potentials have no explicit long-range electrostatics. PET-MAD's energies favour large dipoles more than r²SCAN's do, so it probably exaggerates differences between layers. The slab's free faces can set its gap. The melt's height is fixed by an assumed volume for each oxide, which the added thickness mostly repeats.", "note": "This is one small glass. Its step scatters from glass to glass by 0.6 to 1.2 V, depending on the layer, so only the mean of many is a prediction. A state's shares are as our DFT code divides it among the atoms, and another division would give other shares.", "caution": "Some of these results are doubtful; see the notes after them.", "zero_of_the_shifts": "The blank only adds HfO₂ to HfO₂, which should shift nothing, yet its vacuum step lies 0.26 ± 0.05 V from that of the stack with no layer, for an unknown cause. So the zero of these shifts is unsure by about that much, and those from the blank were mostly more negative than the measured ones.", "threshold_shift_of_all_cells_V": {"mean": -0.492, "standard_error": 0.078, "cells": 128, "mean_from_the_stack_with_no_layer": -0.228}, "r2SCAN": {"vacuum_step_hafnia_less_silica_eV": -2.506, "slab_gap_eV": 1.372, "highest_filled_state_shares": {"Si": 0.06, "O": 0.94, "Hf": 0.0, "Sm": 0.0, "Te": 0.0}, "lowest_empty_state_shares": {"Si": 0.02, "O": 0.46, "Hf": 0.11, "Sm": 0.03, "Te": 0.39}, "threshold_shift_V": 1.088, "largest_force_left_eV_per_angstrom": 0.113, "dopants": {"Sm": {"effective_coordination_number": 5.17, "oxygen_bond_angstrom": 2.32, "share_of_its_oxygens_on_Si": 0.29, "share_of_its_oxygens_on_Hf": 0.71}, "Te": {"effective_coordination_number": 3.33, "oxygen_bond_angstrom": 1.929, "share_of_its_oxygens_on_Si": 0.38, "share_of_its_oxygens_on_Hf": 0.46}}, "Si_O_Si_bridges": 42, "oxygens_on_one_Si": 12, "O_O_bonds": 0}, "structure_from_the_learned_potentials": {"cell_angstrom": [10.5, 10.5, 30.0], "elements": "Si O O Si Si Si Si O O Si Si O Si O O O O O O Si O O Si O O O O Si O Si O Si O O O O O O Si O O O Si O Si O Si Si O Si O Si Si O O Si O O O O O O O Si O Si O O O O O O O O O Hf Hf Hf O O O Hf O Hf O Hf O Hf Hf Hf O O O Hf O O Hf Hf O O Hf Hf O O O Hf O O Hf O O Hf O O O O O Hf Hf O O Hf O O Hf O O Hf Hf O O O O O O O O O O O Hf O O O Sm O O O Te O O O O O O O O Sm Te O Sm Sm Te Te O O", "tags": "0001100000110101011101100110010111110111010011111000110111100100101010101212122222122221221121121121212111221112112121221122122221112112112111221111111111111111111111", "positions_angstrom": [[0.76, 0.581, 6.089], [4.452, 4.374, 8.255], [8.65, 3.185, 6.978], [3.442, 3.486, 12.385], [9.645, 5.044, 10.613], [4.683, 7.5, 6.788], [5.706, 1.906, 6.181], [0.191, 9.733, 6.795], [2.17, 0.05, 5.436], [8.631, 1.666, 6.389], [6.219, 7.446, 10.828], [4.624, 7.354, 10.571], [9.533, 9.768, 7.938], [5.163, 1.336, 17.138], [4.379, 6.017, 6.175], [0.44, 5.04, 14.583], [1.183, 1.844, 7.014], [0.332, 0.871, 11.586], [8.151, 4.864, 11.231], [5.566, 1.45, 12.82], [5.341, 3.475, 5.916], [6.01, 10.192, 9.267], [7.668, 5.523, 12.637], [3.704, 10.429, 7.691], [3.813, 7.754, 8.144], [1.748, 6.016, 17.582], [10.227, 6.559, 10.363], [9.352, 4.511, 7.581], [2.787, 3.875, 6.278], [0.053, 5.622, 13.129], [4.206, 8.718, 5.798], [4.184, 10.463, 17.127], [10.44, 9.97, 9.267], [2.121, 3.319, 18.652], [1.053, 6.821, 12.621], [6.416, 1.15, 11.518], [7.197, 1.58, 5.638], [6.592, 8.93, 11.402], [3.266, 4.263, 9.373], [9.026, 6.251, 13.265], [8.646, 0.603, 7.631], [6.524, 6.555, 12.155], [1.56, 3.396, 7.225], [2.054, 3.38, 8.77], [3.314, 7.262, 9.614], [3.121, 4.757, 13.283], [0.723, 7.564, 11.189], [1.315, 1.098, 12.847], [2.7, 5.779, 9.517], [7.62, 7.162, 7.937], [9.89, 1.242, 5.395], [4.726, 0.668, 8.721], [6.834, 10.348, 10.634], [3.711, 3.842, 10.851], [8.622, 8.436, 7.934], [10.006, 10.215, 10.792], [7.077, 7.007, 9.499], [3.983, 1.266, 9.97], [2.321, 2.316, 12.616], [9.582, 4.357, 9.178], [0.354, 4.46, 6.946], [10.325, 8.849, 11.595], [4.675, 0.869, 5.461], [4.265, 4.461, 6.63], [8.441, 0.051, 10.654], [3.661, 10.243, 6.066], [0.057, 4.518, 11.896], [8.454, 5.859, 7.352], [2.063, 8.024, 10.373], [5.608, 1.663, 7.798], [7.146, 4.567, 13.805], [6.298, 7.531, 7.05], [7.42, 7.013, 18.581], [6.55, 1.543, 24.602], [7.321, 3.217, 18.883], [5.111, 1.542, 23.077], [0.8, 1.626, 19.197], [10.367, 5.038, 23.072], [6.224, 10.291, 22.79], [8.994, 5.036, 24.541], [3.698, 6.798, 22.597], [10.362, 1.542, 23.074], [3.383, 0.027, 15.654], [5.109, 8.543, 23.082], [3.696, 10.295, 22.594], [7.697, 10.29, 24.174], [8.956, 3.282, 22.589], [3.638, 6.738, 20.501], [7.7, 6.79, 24.175], [7.7, 3.287, 24.172], [5.716, 9.432, 14.986], [2.465, 7.512, 15.538], [3.738, 8.547, 24.554], [8.795, 6.887, 20.431], [4.859, 4.936, 20.928], [8.95, 6.792, 22.59], [8.846, 10.157, 20.473], [6.342, 5.093, 18.838], [1.298, 8.542, 24.602], [10.036, 8.491, 20.96], [2.447, 6.792, 24.179], [3.495, 3.372, 20.518], [6.233, 3.29, 22.781], [7.632, 1.423, 20.616], [2.43, 8.151, 19.848], [0.762, 4.997, 19.197], [0.983, 3.29, 22.781], [6.555, 5.038, 24.602], [8.666, 3.282, 20.466], [4.927, 6.645, 18.92], [7.789, 10.088, 18.553], [2.449, 3.29, 24.176], [10.11, 1.596, 20.878], [7.605, 5.148, 20.435], [0.976, 6.792, 22.788], [9.845, 6.346, 18.701], [0.974, 10.293, 22.788], [6.093, 1.632, 19.325], [2.445, 10.293, 24.178], [8.99, 8.542, 24.545], [4.733, 3.384, 18.78], [6.012, 8.492, 19.148], [3.74, 1.542, 24.551], [3.705, 3.288, 22.593], [3.491, 2.696, 17.274], [6.225, 6.793, 22.791], [1.303, 5.039, 24.602], [10.361, 8.543, 23.074], [5.116, 5.039, 23.078], [10.479, 8.308, 16.857], [10.341, 10.336, 18.998], [7.536, 8.549, 20.599], [8.946, 10.293, 22.588], [2.952, 0.653, 18.065], [4.913, 1.887, 20.917], [6.55, 8.541, 24.605], [10.116, 5.038, 20.927], [4.874, 8.365, 20.927], [1.297, 1.545, 24.603], [10.103, 3.307, 18.946], [9.263, 10.055, 17.216], [2.304, 5.139, 20.474], [3.743, 5.041, 24.547], [8.99, 1.537, 24.547], [6.319, 3.488, 15.334], [8.13, 8.705, 16.018], [1.982, 10.208, 13.376], [4.869, 2.891, 12.986], [7.438, 10.045, 14.6], [5.278, 10.349, 19.468], [1.852, 3.094, 15.934], [6.526, 1.43, 14.157], [4.708, 9.008, 17.494], [8.267, 0.766, 15.885], [0.183, 1.222, 16.975], [2.27, 1.602, 20.54], [4.454, 0.279, 12.916], [8.618, 6.665, 16.815], [3.698, 9.494, 14.056], [7.093, 4.994, 16.889], [2.549, 5.281, 15.192], [3.317, 10.111, 20.398], [1.848, 7.931, 17.278], [0.054, 2.588, 15.63], [0.255, 1.525, 14.095], [4.305, 3.995, 16.033]]}, "structure_after_r2SCAN": {"cell_angstrom": [10.5, 10.5, 30.0], "elements": "Si O O Si Si Si Si O O Si Si O Si O O O O O O Si O O Si O O O O Si O Si O Si O O O O O O Si O O O Si O Si O Si Si O Si O Si Si O O Si O O O O O O O Si O Si O O O O O O O O O Hf Hf Hf O O O Hf O Hf O Hf O Hf Hf Hf O O O Hf O O Hf Hf O O Hf Hf O O O Hf O O Hf O O Hf O O O O O Hf Hf O O Hf O O Hf O O Hf Hf O O O O O O O O O O O Hf O O O Sm O O O Te O O O O O O O O Sm Te O Sm Sm Te Te O O", "tags": "0001100000110101011101100110010111110111010011111000110111100100101010101212122222122221221121121121212111221112112121221122122221112112112111221111111111111111111111", "positions_angstrom": [[0.76, 0.581, 6.089], [4.452, 4.374, 8.255], [8.65, 3.185, 6.978], [3.446, 3.374, 12.261], [9.627, 5.053, 10.602], [4.683, 7.5, 6.788], [5.706, 1.906, 6.181], [0.191, 9.733, 6.795], [2.17, 0.05, 5.436], [8.631, 1.666, 6.389], [6.2, 7.452, 10.792], [4.604, 7.375, 10.574], [9.533, 9.768, 7.938], [5.21, 1.091, 16.84], [4.379, 6.017, 6.175], [0.268, 5.115, 14.653], [1.183, 1.844, 7.014], [0.334, 0.86, 11.405], [8.114, 4.928, 11.165], [5.483, 1.247, 12.487], [5.341, 3.475, 5.916], [6.019, 10.105, 9.115], [7.587, 5.51, 12.576], [3.704, 10.429, 7.691], [3.813, 7.754, 8.144], [1.787, 5.894, 17.418], [10.239, 6.551, 10.365], [9.352, 4.511, 7.581], [2.787, 3.875, 6.278], [-0.061, 5.649, 13.161], [4.206, 8.718, 5.798], [4.242, 10.221, 16.784], [10.525, 9.866, 9.212], [2.052, 3.05, 18.328], [0.969, 6.822, 12.667], [6.52, 1.136, 11.295], [7.197, 1.58, 5.638], [6.623, 8.935, 11.315], [3.266, 4.27, 9.345], [8.899, 6.256, 13.311], [8.646, 0.603, 7.631], [6.467, 6.58, 12.148], [1.56, 3.396, 7.225], [2.054, 3.38, 8.77], [3.304, 7.269, 9.609], [3.12, 4.662, 13.125], [0.713, 7.557, 11.206], [1.313, 1.009, 12.668], [2.698, 5.78, 9.528], [7.62, 7.162, 7.937], [9.89, 1.242, 5.395], [4.726, 0.668, 8.721], [6.874, 10.299, 10.444], [3.779, 3.792, 10.77], [8.622, 8.436, 7.934], [10.028, 10.158, 10.694], [7.069, 6.984, 9.49], [4.081, 1.188, 10.038], [2.295, 2.248, 12.494], [9.582, 4.357, 9.178], [0.354, 4.46, 6.946], [10.301, 8.84, 11.591], [4.675, 0.869, 5.461], [4.265, 4.461, 6.63], [8.478, -0.038, 10.459], [3.661, 10.243, 6.066], [-0.041, 4.532, 11.949], [8.454, 5.859, 7.352], [2.067, 8.009, 10.423], [5.608, 1.663, 7.798], [7.103, 4.458, 13.661], [6.298, 7.531, 7.05], [7.412, 6.705, 18.228], [6.487, 1.236, 24.271], [7.261, 2.931, 18.569], [5.049, 1.235, 22.745], [0.706, 1.364, 18.894], [10.304, 4.73, 22.741], [6.161, 9.984, 22.458], [8.932, 4.729, 24.209], [3.635, 6.49, 22.265], [10.299, 1.234, 22.742], [3.482, -0.112, 15.312], [5.046, 8.236, 22.75], [3.633, 9.988, 22.262], [7.634, 9.983, 23.843], [8.893, 2.975, 22.257], [3.628, 6.41, 20.163], [7.637, 6.483, 23.843], [7.638, 2.98, 23.841], [5.691, 9.11, 14.593], [2.471, 7.475, 15.388], [3.676, 8.24, 24.223], [8.757, 6.584, 20.06], [4.812, 4.638, 20.613], [8.887, 6.485, 22.258], [8.788, 9.84, 20.13], [6.348, 4.837, 18.476], [1.235, 8.235, 24.27], [9.992, 8.187, 20.618], [2.384, 6.485, 23.847], [3.425, 3.078, 20.198], [6.17, 2.983, 22.45], [7.588, 1.113, 20.25], [2.368, 7.785, 19.513], [0.731, 4.729, 18.888], [0.92, 2.982, 22.45], [6.493, 4.731, 24.27], [8.606, 2.992, 20.129], [4.9, 6.341, 18.565], [7.782, 9.674, 18.212], [2.386, 2.982, 23.844], [10.043, 1.314, 20.562], [7.575, 4.858, 20.11], [0.913, 6.484, 22.457], [9.808, 6.022, 18.344], [0.911, 9.986, 22.456], [6.01, 1.371, 19.006], [2.382, 9.986, 23.847], [8.928, 8.235, 24.213], [4.651, 3.074, 18.484], [6.014, 8.179, 18.792], [3.677, 1.235, 24.219], [3.642, 2.981, 22.261], [3.409, 2.407, 16.97], [6.162, 6.486, 22.459], [1.24, 4.732, 24.27], [10.298, 8.235, 22.743], [5.053, 4.732, 22.746], [10.446, 8.058, 16.584], [10.297, 10.063, 18.672], [7.488, 8.229, 20.287], [8.884, 9.985, 22.256], [2.994, 0.384, 17.729], [4.824, 1.555, 20.6], [6.488, 8.234, 24.273], [10.079, 4.746, 20.599], [4.835, 8.044, 20.582], [1.235, 1.238, 24.271], [10.035, 3.039, 18.608], [9.217, 9.764, 16.863], [2.264, 4.836, 20.182], [3.681, 4.734, 24.215], [8.927, 1.23, 24.216], [6.274, 3.106, 15.076], [8.112, 8.448, 15.634], [1.967, 10.11, 13.17], [4.829, 2.68, 12.871], [7.4, 9.777, 14.223], [5.332, 10.044, 19.149], [1.743, 2.914, 15.684], [6.421, 1.082, 13.857], [4.712, 8.749, 17.16], [8.219, 0.494, 15.547], [0.136, 0.969, 16.684], [2.182, 1.352, 20.216], [4.418, 0.033, 12.52], [8.676, 6.312, 16.259], [3.675, 9.316, 13.726], [7.071, 4.677, 16.6], [2.561, 5.21, 15.078], [3.275, 9.82, 20.029], [1.799, 7.806, 17.113], [-0.036, 2.374, 15.424], [0.214, 1.368, 13.891], [4.245, 3.729, 15.805]]}, "notes_on_the_results": {"known_limit": "Where our DFT code holds a lanthanide's 4f shell in the core, it uses pslibrary's PAW files with an added f projector. That projector was set by agreement with VASP, so a repeat in VASP isn't wholly independent. "}, "run_times": ["melt and quench of 2 cells with the learned potential PET-MAD, 64 runs (166 atoms): 2,149 to 7,914 s each on 4 vCPUs (AMD EPYC, Intel Xeon).", "r²SCAN relaxation in our DFT code, 128 runs (166 atoms): 129 to 959 s each on 16 vCPUs (AMD EPYC, Intel Xeon).", "HSE06 single point in our DFT code, 4 runs (166 atoms): 522 to 1,186 s each on 16 vCPUs (AMD EPYC, Intel Xeon)."]}